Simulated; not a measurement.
{"formula": "LaAuSnS", "space_group": "R-3m", "property": "Mössbauer parameters", "of": {"nucleus": "197Au"}, "method": {"name": "r²SCAN+rVV10", "program": "dft", "known_error": "Those of linear gold(I) were 11 to 38% too small, and those of square-planar gold(III) up to 1.9 mm/s off, most of all where the measured one is near zero."}, "notes": ["Spin–orbit coupling is left out, which can move the gradients at and beside Au and Sn. In our tests it moved some heavy elements' by next to nothing, and Bi's in Bi₂Se₃ by over half.", "The line was fitted to shifts from −1.47 to +2.45 mm/s, so one outside that range may be further off."], "structure": {"cell": {"a": 4.611, "c": 34.774}, "sites": [["La", "6c", 0, 0, 0.1118], ["Au", "6c", 0, 0, 0.3814], ["Sn", "6c", 0, 0, 0.2995], ["S", "6c", 0, 0, 0.1966]], "relaxed_in": "r²SCAN+rVV10", "starting_structure": "a calculated one from the Alexandria database"}, "values": {"sites": {"Au": {"isomer_shift_mm_per_s": null, "quadrupole_splitting_mm_per_s": 0.61, "Vzz_1e21_V_per_m2": 5.74, "asymmetry": 0, "Vzz_axis": "along c (towards a neighbouring Sn)"}}}, "ground_state": {"method": "r²SCAN+rVV10", "program": "dft", "energy_above_hull_meV_per_atom": 124, "magnetic_order": "none"}, "notes_on_the_results": {"notes": ["The parameters are for atoms at rest. Velocities are for the γ ray of 77.3 keV. The splitting has the sign of eQVzz, for the ground level's tabulated quadrupole moment Q of +547 mb (Stone, IAEA, INDC(NDS)-0833, 2021).", "At Au the isomer shift comes out as +4.92 mm/s.", "By Löwdin's projections in the DFT code, Au's d orbitals hold 9.62 electrons, and dxy + dx²−y² − (dxz + dyz)/2 − dz² is −0.02, with z along the axis of Vzz. These counts move charge from anions to cations, so they compare only between sites with like neighbours, and to about 0.03 electron. A positive imbalance makes Vzz more positive, but uneven p orbitals, which aren't counted, often outweigh it.", "The isomer shift is against a source in Pt, from the density at the nucleus by a straight line that is fitted to the measured shifts of 12 sites. It misses those by nearly a fifth of their range, so the shift isn't given as a value.", "The remaining notes are on the crystal's structure and ground state.", "Spin–orbit coupling takes the ground state's density of states at the Fermi level from 0.25 to 0.30 per eV per atom."]}, "run_times": {"this_property": ["r²SCAN+rVV10 single point with electric field gradients (8 atoms, 2,700 k-points): 1.8 min on 4 vCPUs (Intel Xeon).", "r²SCAN+rVV10 single point with electric field gradients on a coarser k-mesh as a check (8 atoms, 968 k-points): 45 s on 4 vCPUs (Intel Xeon).", "r²SCAN+rVV10 single point (8 atoms, 512 k-points): 49 s on 4 vCPUs (Intel Xeon).", "Together these used 13 vCPU-minutes."]}}